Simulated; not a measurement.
{"formula": "K3MnCrO8", "space_group": "R3m", "property": "surface energy and band edges", "of": {"face": "(1 0 -1 4)", "terminations": ["O, with 2 O at 0.95 Å, Cr at 1.12 Å and K at 1.74 Å beneath it as cut", "O, with 2 O at 0.90 Å, Mn at 1.09 Å and K at 1.80 Å beneath it as cut"]}, "method": {"name": "r²SCAN on a slab", "program": "dft"}, "notes": ["The cut isn't flat, but goes round some atoms.", "The cut breaks 28.7 K–O (2.67 to 3.33 Å) bonds per nm², for the two new faces together.", "The slab's two sides differ, so its energy and stress are their means, and any pair of numbers is in the order of the terminations.", "The slab is bare and stoichiometric. A learned potential (PET-OMat) chose its cut."], "caution": "Some of these results are doubtful; see the notes after them.", "values": {"mean_surface_energy_J_per_m2": null, "ionisation_energy_eV": null, "electron_affinity_eV": null}, "structure": {"cell": {"a": 5.755, "c": 21.16}, "sites": [["K", "3a", 0, 0, 0], ["K", "3a", 0, 0, 0.1935], ["K", "3a", 0, 0, 0.4054], ["Mn", "3a", 0, 0, 0.6066], ["Cr", "3a", 0, 0, 0.7921], ["O", "3a", 0, 0, 0.5316], ["O", "3a", 0, 0, 0.8696], ["O", "9b", 0.1547, 0.8453, 0.7653], ["O", "9b", 0.1821, 0.8179, 0.2984]], "relaxed_in": "r²SCAN", "starting_structure": "a calculated one from the Materials Project", "slab": {"atoms": 65, "thickness_A": 18.1, "surface_cell": {"a": 5.75, "b": 9.69, "gamma": 90.0}}}, "ground_state": {"method": "r²SCAN", "program": "dft", "energy_above_hull_meV_per_atom": 8, "magnetic_order": "none"}, "notes_on_the_results": {"notes": ["As cut, the slab has an electric field inside, from a polar cut or from charge that passes between its sides, and it wasn't relaxed. Another termination of this face needn't have one. Such a field tilts a slab's levels, and makes its energy depend on its thickness. So its figures are unreliable, and none is given as a value.", "The remaining notes are on the crystal's structure and ground state.", "At its size, the gap in r²SCAN is typically 20 to 40% too narrow, by our tests, and can be under half the real one."], "on_the_method": {"known_error": "None applies, since it gives no value."}}, "run_times": {"this_property": ["The learned potential PET-OMat, first guess at the structure, which DFT may not use (13 atoms): 10 s on 4 vCPUs (AMD EPYC).", "The learned potential PET-OMat, screening and relaxations of candidate slabs, 6 runs (at most 128 atoms): from 2.4 min (1 face) to 5.9 min (12 faces) on 16 vCPUs (Intel Xeon), summing to 23 min.", "r²SCAN single point, 9 runs: from 11 s (13 atoms, 4×4×4 k-mesh) to 48 s (39 atoms, 16 k-points, cell with vacuum) on 4 vCPUs (Intel Xeon), summing to 4.1 min.", "r²SCAN single point, 23 runs: from 15 s (52 atoms, 6 k-points, cell with vacuum) to 10 min (130 atoms, 35 k-points, cell with vacuum) on 16 vCPUs, summing to 45 min.", "r²SCAN relaxation in a fixed cell, 2 runs (cell with vacuum): 47 s (52 atoms, 6 k-points, 7 steps) and 52 s (78 atoms, 9 k-points, 6 steps) on 16 vCPUs (Intel Xeon).", "r²SCAN single point with band energies (78 atoms, 12 k-points, bands at 17 k-points, cell with vacuum): 98 s on 16 vCPUs (Intel Xeon).", "r²SCAN single point with band energies, 2 runs (13 atoms, bands at 1 k-point): 9 s (49 k-points) and 13 s (108 k-points) on 4 vCPUs (Intel Xeon).", "HSE06 single point with band energies (13 atoms, 108 k-points, bands at 2 k-points): 49 s on 16 vCPUs (Intel Xeon).", "HSE06 single point (52 atoms, 6 k-points, cell with vacuum): 97 s on 16 vCPUs (Intel Xeon).", "Together these used 20 vCPU-hours.", "These runs were for 10 cuts of its faces together."]}}